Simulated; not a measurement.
{"formula": "Sc3Hf2TaN6", "space_group": "C2/m", "property": "optical response and colour of a metal", "method": {"name": "r²SCAN", "program": "dft", "known_error": "In our tests on 21 metals, its reflectance near 633 nm missed the measured one by 4 percentage points in the median, but by 19 to 28 in copper, TiN and AuAl₂, and in an earlier test by 38 in VN."}, "notes": ["The spectrum is that of independent particles, without local fields or spin–orbit coupling. The free electrons' damping isn't calculated, but taken as 0.1 eV. The transitions between bands are smeared by 0.1 eV, and their lifetimes, which would smooth peaks and dips, are left out.", "A reflectance is a flat surface's at normal incidence, and the colour is that of its mirror reflection in daylight. They and ε are means over polarisations. The film is free-standing and has that mean ε, and the sunlight is AM1.5G. The sphere is far smaller than the wavelength, and a value for a range is a mean over photon energy. The dip is the lowest clear local minimum from 390 to 750 nm, and its place is only rough.", "The lowest plasmon is taken as the first energy at which ε₁ rises through zero with an ε₂ under 2, or under 5 if that zero is sharp. The strongest peak of energy loss can lie far higher."], "structure": {"cell": {"a": 5.475, "b": 9.483, "c": 5.508, "beta": 109.41}, "sites": [["Sc", "2a", 0, 0, 0], ["Sc", "4g", 0, 0.3333, 0], ["Hf", "4h", 0, 0.1671, 0.5], ["Ta", "2d", 0, 0.5, 0.5], ["N", "4i", 0.2502, 0, 0.7462], ["N", "8j", 0.2475, 0.3341, 0.7445]], "relaxed_in": "r²SCAN", "starting_structure": "a calculated one from the Alexandria database"}, "values": {"unscreened_plasma_energy_of_free_electrons_eV": 5.85, "least_unscreened_plasma_energy_over_polarisations_eV": 5.31, "polarisation_of_plasmon_and_onset": "in the direction in which the crystal conducts best", "lowest_plasmon_eV": 2.71, "interband_onset_eV": null, "width_of_clear_window_above_plasmon_eV": 0.0, "reflectance_percent": {"450 nm": 14, "550 nm": 79, "633 nm": 85, "650 nm": 86}, "permittivity_at_633_nm": {"ε1": -9.2, "ε2": 2.6}, "dip_in_reflectance": {"wavelength_nm": 400, "reflectance_percent": 9}, "interband_ε2": {"0.5 eV": 79, "0.75 eV": 36, "1 eV": 26, "1.25 eV": 10, "1.5 eV": 5.3, "2 eV": 1.9, "3 eV": 1.7, "5 eV": 4.7}, "plasmonic_quality_−ε1/ε2_at_633_nm": 3.6, "colour_CIELAB": {"L*": 90, "a*": -12, "b*": 56, "C*": 57}, "sunlight_absorbed_by_an_opaque_piece_percent": 26, "daylight_through_a_10_nm_film_percent": 75, "width_of_hyperbolic_range_eV": 0.0, "absorption_of_a_small_sphere_in_water_um2_per_um3": {"400 to 700 nm": 52, "700 to 1350 nm": 2.5}, "mean_interband_ε2_from_800_to_2500_nm": 28}, "ground_state": {"method": "r²SCAN", "program": "dft", "energy_above_hull_meV_per_atom": 55, "magnetic_order": "none"}, "notes_on_the_results": {"notes": ["The free electrons' plasma energy is 5.85 eV (6.1 at 45° from a, 6.1 along b and 5.3 at 26° from c). The plasmon is given for light polarised in the direction in which the crystal conducts best. With the transitions between bands, the lowest plasmon lies at 2.71 eV, where that polarisation's ε₁ rises through zero and ε₂, with the free electrons' part, is 1.4.", "Up to 8 eV, the mean ε₂ of the transitions between bands has a local peak of 80 at 0.5 eV. For light polarised in the direction in which the crystal conducts best, the ε₂ of the transitions between bands is already over 1 at 0.3 eV, the lowest energy that is looked at, so no onset is given. It is over 1 at the plasmon, so no clear window, in which it would stay under 1, opens there.", "At 633 nm, depending on the polarisation, the reflectance runs from 82 to 87%, a contrast of 5 points.", "Between 0.5 and 5 eV, a small sphere of it in water absorbs with its most prominent peak at 2.39 eV, where its cross-section for each volume is 190 μm² per μm³ and ε is −3.5 + 1.2i for the polarisation that absorbs most. The sphere's plasmon needs ε₁ near −3.5 and a small ε₂."]}, "run_times": {"this_property": ["r²SCAN single point with independent-particle optics (12 atoms, 8×8×8 k-mesh, 142 bands, k·p interpolation between the k-points): 73 s on 16 vCPUs (AMD EPYC)."]}}